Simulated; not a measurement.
{"material": "A free film of cubic (Fm-3m) ZrO2 with (111) faces, 5 layers of cations thick, at -1.5% biaxial strain, bare", "series": ["A free film of cubic (Fm-3m) ZrO2 with (111) faces, 5 layers of cations thick, bare. What changes is the strain.", "A free film of ZrO2 with faces that come from the fluorite cube's {111}, 5 layers of cations thick, at -1.5% biaxial strain, bare. What changes is the phase and its face.", "A free film of a compound in the phase cubic (Fm-3m) with (111) faces, 5 layers of cations thick, at -1.5% biaxial strain, bare. What changes is the compound."], "method": "Plane-wave PAW DFT in VASP 6.6.1, with static nuclei and a 600 eV cutoff, on a neutral periodic film of Zr20O40 with 14 Å of vacuum and a dipole correction. It was cut from the crystal's r²SCAN+rVV10 structure (indexed on a cell of 5.080, 5.080 and 5.080 Å at 90.0°, 90.0° and 90.0°), with a face of 7.076 × 7.076 Å at 60.0°. Energies are on a 1×2 k-mesh that is shifted off Γ. Levels are on a 2×2 one with Γ, which can miss a band's edge, and so are HSE06's energies, as differences from r²SCAN+rVV10's. One-shot HSE06 is HSE06's energy and levels on r²SCAN+rVV10's orbitals, without self-consistency. There is no vibrational energy, substrate or electrode. The learned potential PET-MAD, with an electrostatic term of ours, relaxed 237 arrangements of a face on 1 cut between the layers of cations, with the inside held, and then 16 whole films. It also relaxed 4 starts made from the forms that like films take at another thickness or strain, in a smaller cell or in a like compound. With steps from PET-MAD, r²SCAN+rVV10 relaxed 3 structures, and this is the lowest that keeps the phase. The others ended -0.48 and -0.48 eV from it. No larger cell was searched, and no other phase unless this film or a like one fell into it. It was held to the symmetry that it was cut with. The other functionals' values are single points on that structure and on its crystal's. By our own marks, a film keeps its phase if at most a twentieth of its middle layers' bonds break, as few are new, and as vectors they lie within 0.11 Å of the crystal's on average. A bond that moves by over 1.2 Å counts as broken.", "known_errors": ["r²SCAN+rVV10's bare surface energies, as means over Wulff shapes, against 17 measured on oxides, nearly all by calorimetry on powders: 28% off on average (our mark is 25%), and 7 are too large in size; the changes between them are 79% off (mark 50%), and 37 of 49 go the right way. This missed our marks. The measurements disagree too: monoclinic ZrO2 has 3.45 J/m² by its heat of solution (Radha et al., 2009), and 1.93 by that of adsorbing water (Drazin and Castro, 2015).", "r²SCAN+rVV10's shifts of the outer atoms, against 18 from diffraction on TiO2, Al2O3, MgO and ZnO: 64% off on average (our mark is 40%), and 12 are too large in size; 16 of 18 have the right sign. This missed our marks.", "The crystals' ionisation energies in HSE06, one-shot or self-consistent, against 9 from photoemission on oxides and GaN: 7% off on average (our mark is 10%), and 3 are too large in size; the changes between them are 71% off (mark 50%), and 24 of 27 go the right way. This missed our marks.", "A search with twice the effort, from another seed, found a lower form, by over 0.02 J/m², in 0 of 40 bare films that keep their phase. The largest gain was 0.00 J/m², or 0% of their mean surface energy.", "The records give the forms so found, but a film with no such start may have missed as much.", "In PBEsol, Quantum ESPRESSO's energies for each area differ from VASP's by 1.1% on average, in 82 of our bare films.", "On average over the 319 of our bare ZrO2 films that had both, one-shot HSE06 differs from self-consistent HSE06 by 0.2% in the energy for each area, +0.05 eV (+0.6%) in the ionisation energy and +0.12 eV (+2.4%) in the gap."], "thickness_at_the_crystal's_density_nm": 1.49, "r²SCAN+rVV10_phase": "Of the 64 bonds that its middle has as cut, it has broken 0, and it has made 0 new. As vectors they lie 0.00 Å from the crystal's. The coordination there is 8.0. So it keeps its phase, but only while its symmetry is held. Without its symmetry, the lowest film that was found lies 0.48 eV a cell (24 meV per cation) lower in r²SCAN+rVV10, at the same lattice. Of the 64 bonds that that one's middle has as cut, it has broken 0, and it has made 0 new. As vectors they lie 0.22 Å from the crystal's. The coordination there is 7.0. So it has left its phase, as it was cut. Of the compound's crystals that we calculated, each turned and strained to fit, the nearest to its middle is tetragonal (P4₂/nmc), with the atoms a root-mean-square 0.04 Å off, and the next is cubic P-43m (the rhombohedral R3m phase before any strain), at 0.15 Å.", "energies": {"about": "The film's energy over that of its crystal under the same strain, for the area of its two faces, so it's their mean.", "surface_energy_J_per_m2": {"r²SCAN+rVV10": 1.14, "r²SCAN": 0.899, "PBEsol": 0.892, "LDA": 1.144, "one-shot HSE06": 0.828, "spread_as_percent_of_the_main_value": 28}, "the_compound's_usual_phase": "monoclinic (P2₁/c)", "the_film's_energy_over_that_phase's_crystal_meV_per_cation": {"r²SCAN+rVV10": 461.6, "r²SCAN": 429.3, "PBEsol": 393.1, "LDA": 400.1, "one-shot HSE06": 409.1}, "its_own_crystal's_part_of_that_meV_per_cation": {"r²SCAN+rVV10": 153.0, "r²SCAN": 186.0, "PBEsol": 151.8, "LDA": 90.5, "one-shot HSE06": 184.9}}, "r²SCAN+rVV10_stress": {"about": "The film's stress beyond its crystal's, as the mean of its two faces. It's positive where a face would shrink, and x is along the cell's first axis.", "surface_stress_N_per_m": {"xx": 5.74, "yy": 5.73, "xy": -0.01}, "the_crystal's_own_GPa": {"xx": -4.92, "yy": -4.94, "xy": -0.02}}, "levels_eV": {"the_top's_vacuum_over_the_bottom's": {"r²SCAN+rVV10": 0.0, "r²SCAN": 0.0, "PBEsol": 0.0, "LDA": 0.0}, "about_the_edges": "Against the vacuum beside each face. The film's own edges are its last filled and first empty levels, wherever in the film they lie. The crystal's edges are those of the bulk, placed by the mean potential at the middle layers' cations, so they leave out surface states and confinement.", "the_film's_own_edges": {"r²SCAN+rVV10": {"top": {"ionisation_energy": 7.37, "electron_affinity": 3.28}, "bottom": {"ionisation_energy": 7.37, "electron_affinity": 3.28}, "gap": 4.09}, "one-shot HSE06": {"top": {"ionisation_energy": 8.08, "electron_affinity": 2.78}, "bottom": {"ionisation_energy": 8.08, "electron_affinity": 2.78}, "gap": 5.29}}, "the_crystal's_edges": {"r²SCAN+rVV10": {"top": {"ionisation_energy": 7.34, "electron_affinity": 3.41}, "bottom": {"ionisation_energy": 7.34, "electron_affinity": 3.41}, "gap": 3.92}, "one-shot HSE06": {"top": {"ionisation_energy": 8.03, "electron_affinity": 2.92}, "bottom": {"ionisation_energy": 8.03, "electron_affinity": 2.92}, "gap": 5.12}}}, "r²SCAN+rVV10_structure": {"about": "Coordinations are Hoppe's effective ones, with their weighted bond lengths. An anion's charge is Bader's, with its hydrogens'. A face's anions are those down to 1.2 Å under its outer layer of cations.", "space_group_within_0.05_A": "P-3m1", "its_cut_leaves_two_like_faces": true, "the_crystal": {"coordination": 8.0, "bond_A": 2.19, "bader_charge_e": 2.72, "anions": ["8 O on 4 cations at 2.19 Å, -1.36 e"]}, "layers_of_cations_from_the_top": {"coordination": [7.0, 8.0, 8.0, 8.0, 7.0], "bond_A": [2.188, 2.187, 2.192, 2.187, 2.188], "bader_charge_e": [2.69, 2.71, 2.72, 2.71, 2.69]}, "spacings_between_them_A": [2.943, 2.997, 2.997, 2.943], "their_changes_from_the_crystal's_percent": [-1.5, 0.3, 0.3, -1.5], "each_face's_anions_and_any_foreign_ones_inside": {"top": ["4 O on 3 cations at 2.20 Å, -1.35 e", "4 O on 4 cations at 2.18 Å, -1.36 e"], "bottom": ["4 O on 3 cations at 2.20 Å, -1.35 e", "4 O on 4 cations at 2.18 Å, -1.36 e"]}, "cell_A": [[7.076, 0.0, 0.0], [3.538, 6.128, 0.0], [0.0, 0.0, 27.5]], "fractional_positions": {"O": "0.1667 0.1667 0.7458; 0.6667 0.6667 0.7458; 0.1667 0.6667 0.7458; 0.6667 0.1667 0.7458; 0.3333 0.3333 0.6884; 0.8333 0.8333 0.6884; 0.8333 0.3333 0.6884; 0.3333 0.8333 0.6884; 0.5000 0.5000 0.6368; 0.0000 0.0000 0.6368; 0.5000 0.0000 0.6368; 0.0000 0.5000 0.6368; 0.6667 0.6667 0.5813; 0.1667 0.1667 0.5813; 0.1667 0.6667 0.5813; 0.6667 0.1667 0.5813; 0.8333 0.8333 0.5276; 0.3333 0.3333 0.5276; 0.8333 0.3333 0.5276; 0.3333 0.8333 0.5276; 0.0000 0.0000 0.4724; 0.5000 0.5000 0.4724; 0.5000 0.0000 0.4724; 0.0000 0.5000 0.4724; 0.1667 0.1667 0.4187; 0.6667 0.6667 0.4187; 0.1667 0.6667 0.4187; 0.6667 0.1667 0.4187; 0.3333 0.3333 0.3632; 0.8333 0.8333 0.3632; 0.8333 0.3333 0.3632; 0.3333 0.8333 0.3632; 0.5000 0.5000 0.3116; 0.0000 0.0000 0.3116; 0.5000 0.0000 0.3116; 0.0000 0.5000 0.3116; 0.1667 0.1667 0.2542; 0.6667 0.6667 0.2542; 0.1667 0.6667 0.2542; 0.6667 0.1667 0.2542", "Zr": "0.0000 0.0000 0.7160; 0.0000 0.5000 0.7160; 0.5000 0.0000 0.7160; 0.5000 0.5000 0.7160; 0.3333 0.3333 0.6090; 0.3333 0.8333 0.6090; 0.8333 0.3333 0.6090; 0.8333 0.8333 0.6090; 0.6667 0.6667 0.5000; 0.6667 0.1667 0.5000; 0.1667 0.6667 0.5000; 0.1667 0.1667 0.5000; 0.0000 0.0000 0.3910; 0.0000 0.5000 0.3910; 0.5000 0.0000 0.3910; 0.5000 0.5000 0.3910; 0.3333 0.3333 0.2840; 0.3333 0.8333 0.2840; 0.8333 0.3333 0.2840; 0.8333 0.8333 0.2840"}}, "run_times": ["a crystal's r²SCAN+rVV10 relaxation in VASP, with steps from PET-MAD, 3 runs (12 atoms): 330 to 492 s each on 8 vCPUs (Intel Xeon).", "a search of the faces with the learned potential PET-MAD, 2 runs (60 atoms): 328 to 426 s each on 16 vCPUs (AMD EPYC, Intel Xeon).", "a film's r²SCAN+rVV10 relaxation in VASP, with steps from PET-MAD, 4 runs (60 atoms): 309 to 2,113 s each on 16 vCPUs (AMD EPYC).", "relaxations with the learned potential PET-MAD, 2 runs (60 atoms): 69 to 71 s each on 8 vCPUs (Intel Xeon).", "a film's single points in VASP, in r²SCAN+rVV10, r²SCAN, PBEsol and the LDA, with Bader's charges by critic2 (60 atoms): 975 s on 16 vCPUs (AMD EPYC).", "a film's one-shot HSE06 single point in VASP, after one in r²SCAN+rVV10 (60 atoms): 961 s on 16 vCPUs (AMD EPYC).", "a crystal's single points in VASP, in r²SCAN+rVV10, r²SCAN, PBEsol and the LDA, with Bader's charges by critic2, 3 runs (12 atoms): 226 to 314 s each on 8 vCPUs (AMD EPYC).", "a crystal's one-shot HSE06 single point in VASP, after one in r²SCAN+rVV10, 4 runs (12 atoms): 185 to 311 s each on 8 vCPUs (AMD EPYC).", "a crystal's r²SCAN+rVV10 relaxation in VASP, with steps from PET-MAD, 10 runs (12 to 24 atoms): 274 to 1,537 s each on 16 vCPUs (AMD EPYC, Intel Xeon).", "a crystal's single points in VASP, in r²SCAN+rVV10, r²SCAN, PBEsol and the LDA, with Bader's charges by critic2 (12 atoms): 179 s on 16 vCPUs (AMD EPYC)."]}